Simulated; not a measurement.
{"material": "WC on Ga₂AsP(110)", "family": "semiconductors under one contact", "design": {"semiconductor": "Ga2AsP", "face": "(110)", "contact": "WC"}, "name": "WC on Ga₂AsP(110)", "semiconductor": "Ga2AsP", "semiconductor_face": "(110)", "contact": "WC", "contact_structure": "WC type", "contact_space_group": "P-6m2", "spin": "none, so any magnetic order is left out", "terminating_element": null, "segregated_element": null, "method": "Periodic cells of alternating semiconductor and contact, each with two interfaces and its own orientation of the contact, which takes the strain. The learned potential PET-MAD chose each cell's endings and arrangement. Our DFT code then relaxed all but the semiconductor's middle in r²SCAN (PAW, 480 eV). A barrier joins r²SCAN's Fermi level to the bulk's HSE06 band edges through the electrostatic potential in that middle, with spin–orbit coupling in the valence edge. It and the interface energy are means of the cell's two interfaces. The interface energy is against the bulk semiconductor and the strained contact, whose strain energy is the learned potential's, at the chemical potentials given, which are in the middle of any range that is left free, and against the pure element for any added atoms. That with no reservoir has each cell at the potentials that favour it least, of those that the two crystals allow with the difference between the two mixed elements held as given. A relaxation has settled once its forces are under 0.12 eV/Å and the next step promises under 0.03 eV, or once they are under 0.35 eV/Å and two steps have gained under 0.03 eV.", "check_against_measurements": {"summary": "The calculated electron barriers were compared with 84 published values, for cleanly laid metals and a few silicides on 16 semiconductors, and their difference between two semiconductors under one contact was 0.42 eV off (root mean square), or 0.38 eV without two partly finished cases. Diamond, SiC, GaN and ZnO were then set aside, as their barriers had been 0.6 to 1.2 eV off in separate checks of changing the contact, and on the other eleven it was 0.30 eV off, against 0.58 eV for predicting none, with barriers that were 0.16 eV too low on average, and nearly 0.4 eV on ZnS, ZnTe and CdTe. The difference between two contacts on one III–V crystal was worse than predicting none, and so was that between two nitrides or other such compounds on Si or Ge. On Ge, counting a later comparison, six of the seven contacts that were calculated under 0.35 eV measure 0.49 to 0.60. The ordered alloys, InAs, GaSb, AlSb, AlP, BP, BAs, BeTe, CdSe, the polar faces of CdS, compound contacts on any of these but Si and Ge, hole barriers, interface energies and the effect of changing the face are unchecked.", "properties": {"electron barrier": {"bar": "missed, with an error in a change of 0.42 eV, against a bar of 0.40 and 1.50 for predicting no change, once two partly finished cases are counted", "least_change_taken_as_resolved": "0.45 eV"}}, "failed": {"a barrier's change between two contacts on one III–V crystal": "an error in a change of 0.22 eV, against a bar of 0.40 and 0.17 for predicting no change", "a barrier's change between two nitrides or other such compounds on Si or Ge": "an error in a change of 0.36 eV, against a bar of 0.40 and 0.26 for predicting no change"}}, "notes": ["with one cell, the barrier is that of the arrangement found, and another search could give a different one", "arsenic's chemical potential is against its layers as r²SCAN relaxed them, which lie much further apart than in grey arsenic", "every interface is clean and at 0 K; the search lets the outer 3 to 4 Å of each crystal mix, which for a reactive metal can take up most or all of the contact, as that may be only 11 Å thick", "the search is short and can miss the lowest arrangement, and the barriers have no image lowering or band bending", "the k-mesh is shifted to leave out the zone's centre, so states at a band's very edge aren't sampled; a negative barrier means that the Fermi level lies in the band, and its size is rough", "VASP supplied the band edges' small steps from the k-mesh to the true extrema, and the spin–orbit shift", "the two mixed elements' chemical potentials differ as the energies of formation of GaAs and GaP do, or as nearly as the contact allows", "Ga₂AsP is an ordered crystal, which stands for the alloy with equal parts"], "caution": "Some of these results are doubtful; see the notes after them.", "electron_barrier_eV": 1.04, "hole_barrier_eV": 0.77, "hse06_band_gap_eV": 1.81, "interface_energy_J_per_m2": 2.19, "interface_energy_with_no_reservoir_J_per_m2": 2.58, "values_are": "means over the cells", "cells_without_a_result": 0, "barrier_standard_error_eV": 0.14, "barrier_standard_error_is": "from the 0.14 eV by which such a contact's cells usually scatter", "chemical_potentials_against_the_elements_eV": {"Ga": -0.44, "As": -0.44, "P": -0.59, "W": -0.23, "C": -0.23}, "cells": [{"contact_face": "(10-10)", "contact_strains_percent": [1.2, -1.9], "area_angstrom2": 65.6, "formula": "C40As21Ga44P26W48", "electron_barrier_eV": 1.04, "hole_barrier_eV": 0.77, "interface_energy_J_per_m2": 2.19, "rough_electron_barriers_at_the_semiconductors_upper_and_lower_faces_from_the_field_in_its_middle_eV": [0.98, 1.11], "k_mesh": [6, 2, 1], "largest_force_eV_per_angstrom": 0.172, "relaxation_settled": true, "thickest_mixed_layer_angstrom": 0.0, "contact_atoms": 88, "contact_atoms_over_3.6_angstrom_from_the_semiconductors": 58, "structure_from_the_learned_potential": {"lattice_angstrom": [[0.0, 5.561, 0.0], [-11.791, 0.0, 0.0], [-4.64, 2.53, 44.153]], "species": ["W", "W", "W", "W", "W", "W", "W", "W", "C", "C", "C", "C", "C", "C", "C", "C", "W", "W", "W", "W", "W", "W", "W", "W", "P", "P", "P", "P", "P", "Ga", "Ga", "Ga", "Ga", "As", "Ga", "As", "As", "P", "P", "P", "Ga", "Ga", "Ga", "Ga", "Ga", "Ga", "As", "As", "As", "Ga", "P", "Ga", "P", "Ga", "P", "As", "Ga", "As", "Ga", "As", "Ga", "Ga", "P", "Ga", "P", "Ga", "P", "As", "Ga", "As", "Ga", "As", "Ga", "Ga", "P", "Ga", "P", "Ga", "P", "As", "Ga", "As", "Ga", "As", "Ga", "Ga", "P", "Ga", "P", "Ga", "P", "As", "As", "As", "Ga", "Ga", "Ga", "Ga", "P", "P", "Ga", "Ga", "P", "As", "Ga", "Ga", "As", "As", "Ga", "P", "P", "Ga", "Ga", "Ga", "P", "W", "W", "W", "W", "W", "W", "W", "W", "C", "C", "C", "C", "C", "C", "C", "C", "W", "W", "W", "W", "W", "W", "W", "W", "C", "C", "C", "C", "C", "C", "C", "C", "W", "W", "W", "W", "W", "W", "W", "W", "C", "C", "C", "C", "C", "C", "C", "C", "W", "W", "W", "W", "W", "W", "W", "W", "C", "C", "C", "C", "C", "C", "C", "C"], "cartesian_positions_angstrom": [[-7.642, 3.58, -18.222], [-7.64, 0.798, -18.218], [-4.698, 3.574, -18.159], [-4.697, 0.795, -18.155], [-10.594, 3.591, -18.144], [-10.595, 0.809, -18.142], [-1.754, 3.586, -18.106], [-1.754, 0.806, -18.102], [-6.182, 2.17, -17.378], [-9.113, 2.198, -17.368], [-9.124, 4.984, -17.35], [-6.16, 4.949, -17.352], [-3.238, 2.189, -17.289], [-0.265, 2.197, -17.274], [-3.23, 4.973, -17.269], [-0.272, 4.982, -17.262], [-6.299, 3.527, -15.73], [-8.969, 3.593, -15.725], [-8.944, 0.837, -15.707], [-6.276, 0.752, -15.705], [-3.323, 3.569, -15.625], [-0.216, 3.575, -15.601], [-3.326, 0.821, -15.588], [-0.212, 0.838, -15.565], [-10.451, 4.996, -14.385], [-1.768, 4.995, -14.327], [-1.783, 2.209, -14.247], [-10.338, 2.2, -14.234], [-5.003, 2.16, -14.14], [-4.832, 4.957, -13.88], [-7.563, 5.075, -13.811], [-1.875, 2.876, -11.833], [-9.985, 2.739, -11.775], [-11.747, 4.362, -11.837], [-5.745, 2.674, -11.716], [-7.839, 3.969, -11.723], [-3.954, 4.27, -11.71], [-1.95, 1.45, -9.875], [-9.822, 1.35, -9.859], [-5.901, 1.328, -9.808], [-7.867, 5.545, -9.838], [-0.012, 5.61, -9.796], [-3.898, 5.68, -9.758], [-9.82, 2.721, -7.888], [-5.897, 2.742, -7.868], [-1.949, 2.741, -7.871], [-3.917, 4.168, -7.858], [-7.864, 4.164, -7.846], [-11.782, 4.169, -7.846], [-7.861, 0.05, -5.888], [-9.824, 1.392, -5.906], [-3.927, 0.043, -5.891], [-5.892, 1.391, -5.904], [0.004, 0.047, -5.886], [-1.964, 1.389, -5.906], [-7.861, 4.171, -3.931], [-9.826, 2.732, -3.931], [-3.93, 4.171, -3.931], [-5.896, 2.732, -3.931], [0.0, 4.171, -3.931], [-1.965, 2.732, -3.931], [-7.861, 0.049, -1.965], [-9.826, 1.39, -1.965], [-3.93, 0.049, -1.965], [-5.896, 1.39, -1.965], [0.0, 0.049, -1.965], [-1.965, 1.39, -1.965], [-7.861, 4.171, 0.0], [-9.826, 2.732, 0.0], [-3.93, 4.171, 0.0], [-5.896, 2.732, 0.0], [0.0, 4.171, 0.0], [-1.965, 2.732, 0.0], [-7.861, 0.049, 1.965], [-9.826, 1.39, 1.965], [-3.93, 0.049, 1.965], [-5.896, 1.39, 1.965], [0.0, 0.049, 1.965], [-1.965, 1.39, 1.965], [-7.861, 4.171, 3.931], [-9.826, 2.732, 3.931], [-3.93, 4.171, 3.931], [-5.896, 2.732, 3.931], [0.0, 4.171, 3.931], [-1.965, 2.732, 3.931], [-7.865, 0.052, 5.876], [-9.843, 1.379, 5.884], [-3.916, 0.036, 5.902], [-5.887, 1.378, 5.884], [-0.022, 0.035, 5.902], [-1.969, 1.396, 5.926], [-7.866, 4.148, 7.82], [-0.032, 4.169, 7.89], [-3.91, 4.169, 7.89], [-5.874, 2.747, 7.818], [-9.858, 2.748, 7.818], [-1.971, 2.699, 7.932], [-7.871, 5.668, 9.696], [-5.893, 1.363, 9.745], [-9.848, 1.363, 9.744], [-0.01, 5.59, 9.87], [-3.94, 5.588, 9.871], [-1.975, 1.382, 9.963], [-7.868, 4.225, 11.601], [-5.97, 2.717, 11.64], [-9.767, 2.719, 11.638], [-11.728, 4.118, 11.829], [-4.011, 4.119, 11.833], [-1.975, 2.722, 11.988], [-8.999, 1.933, 13.791], [-6.742, 1.935, 13.795], [-7.866, 4.7, 13.962], [-11.08, 4.769, 14.064], [-4.662, 4.768, 14.07], [-1.974, 1.948, 14.265], [-9.359, 0.529, 15.799], [-6.376, 0.531, 15.801], [-9.357, 3.352, 15.814], [-6.376, 3.353, 15.816], [-0.541, 0.574, 15.905], [-3.404, 0.574, 15.908], [-0.543, 3.326, 15.908], [-3.401, 3.324, 15.91], [-7.866, 1.94, 16.635], [-10.84, 1.945, 16.654], [-4.892, 1.946, 16.659], [-7.866, 4.723, 16.688], [-1.971, 4.727, 16.716], [-10.821, 4.725, 16.709], [-4.912, 4.726, 16.712], [-1.972, 1.948, 16.838], [-7.862, 3.33, 18.344], [-7.863, 0.558, 18.344], [-10.808, 0.56, 18.364], [-4.92, 0.56, 18.368], [-10.809, 3.331, 18.368], [-4.919, 3.331, 18.373], [-1.97, 0.548, 18.415], [-1.97, 3.347, 18.417], [-9.332, 1.942, 19.2], [-6.394, 1.942, 19.206], [-3.452, 1.944, 19.245], [-0.488, 1.943, 19.239], [-9.332, 4.723, 19.203], [-6.394, 4.724, 19.209], [-3.456, 4.726, 19.238], [-0.484, 4.726, 19.232], [-0.49, 0.554, 20.921], [-9.329, 0.554, 20.905], [-6.392, 0.554, 20.914], [-3.451, 0.555, 20.93], [-0.49, 3.335, 20.921], [-9.329, 3.334, 20.905], [-6.392, 3.335, 20.914], [-3.452, 3.336, 20.93], [-10.801, 1.941, 21.752], [-7.859, 1.942, 21.763], [-4.925, 1.943, 21.776], [-1.973, 1.943, 21.765], [-10.801, 4.722, 21.752], [-7.859, 4.722, 21.763], [-4.926, 4.724, 21.776], [-1.973, 4.724, 21.764], [-1.974, 0.554, 23.448], [-10.801, 0.551, 23.438], [-7.857, 0.552, 23.465], [-4.924, 0.555, 23.476], [-1.974, 3.335, 23.448], [-10.801, 3.332, 23.437], [-7.857, 3.333, 23.465], [-4.924, 3.336, 23.476], [-0.491, 1.941, 24.263], [-9.329, 1.939, 24.299], [-6.392, 1.943, 24.338], [-3.451, 1.945, 24.313], [-0.492, 4.72, 24.261], [-9.329, 4.718, 24.297], [-6.392, 4.723, 24.335], [-3.452, 4.725, 24.311]]}, "structure_relaxed_in_r2scan": {"lattice_angstrom": [[0.0, 5.561, 0.0], [-11.791, 0.0, 0.0], [-4.634, 2.529, 44.12]], "species": ["W", "W", "W", "W", "W", "W", "W", "W", "C", "C", "C", "C", "C", "C", "C", "C", "W", "W", "W", "W", "W", "W", "W", "W", "P", "P", "P", "P", "P", "Ga", "Ga", "Ga", "Ga", "As", "Ga", "As", "As", "P", "P", "P", "Ga", "Ga", "Ga", "Ga", "Ga", "Ga", "As", "As", "As", "Ga", "P", "Ga", "P", "Ga", "P", "As", "Ga", "As", "Ga", "As", "Ga", "Ga", "P", "Ga", "P", "Ga", "P", "As", "Ga", "As", "Ga", "As", "Ga", "Ga", "P", "Ga", "P", "Ga", "P", "As", "Ga", "As", "Ga", "As", "Ga", "Ga", "P", "Ga", "P", "Ga", "P", "As", "As", "As", "Ga", "Ga", "Ga", "Ga", "P", "P", "Ga", "Ga", "P", "As", "Ga", "Ga", "As", "As", "Ga", "P", "P", "Ga", "Ga", "Ga", "P", "W", "W", "W", "W", "W", "W", "W", "W", "C", "C", "C", "C", "C", "C", "C", "C", "W", "W", "W", "W", "W", "W", "W", "W", "C", "C", "C", "C", "C", "C", "C", "C", "W", "W", "W", "W", "W", "W", "W", "W", "C", "C", "C", "C", "C", "C", "C", "C", "W", "W", "W", "W", "W", "W", "W", "W", "C", "C", "C", "C", "C", "C", "C", "C"], "cartesian_positions_angstrom": [[-7.644, 3.589, -18.242], [-7.649, 0.807, -18.244], [-4.702, 3.584, -18.172], [-4.697, 0.803, -18.172], [-10.596, 3.6, -18.16], [-10.602, 0.818, -18.156], [-1.754, 3.594, -18.113], [-1.751, 0.817, -18.105], [-6.198, 2.176, -17.364], [-9.097, 2.21, -17.366], [-9.116, 4.993, -17.358], [-6.178, 4.962, -17.353], [-3.244, 2.2, -17.272], [-0.265, 2.208, -17.271], [-3.242, 4.987, -17.262], [-0.272, 4.996, -17.26], [-6.304, 3.528, -15.711], [-8.928, 3.598, -15.727], [-8.934, 0.849, -15.7], [-6.35, 0.752, -15.7], [-3.335, 3.588, -15.618], [-0.224, 3.587, -15.612], [-3.353, 0.832, -15.583], [-0.197, 0.843, -15.571], [-10.432, 4.982, -14.386], [-1.776, 5.013, -14.4], [-1.804, 2.206, -14.247], [-10.307, 2.213, -14.223], [-5.044, 2.124, -14.075], [-4.865, 5.012, -13.835], [-7.572, 5.078, -13.743], [-1.871, 2.849, -11.864], [-10.009, 2.745, -11.794], [-11.777, 4.381, -11.854], [-5.708, 2.655, -11.697], [-7.837, 3.933, -11.696], [-3.927, 4.276, -11.711], [-1.951, 1.453, -9.873], [-9.834, 1.348, -9.87], [-5.895, 1.319, -9.783], [-7.87, 5.548, -9.843], [-0.025, 5.615, -9.8], [-3.889, 5.666, -9.751], [-9.821, 2.713, -7.896], [-5.898, 2.737, -7.858], [-1.946, 2.736, -7.871], [-3.913, 4.16, -7.847], [-7.866, 4.162, -7.849], [-11.781, 4.167, -7.851], [-7.863, 0.051, -5.893], [-9.825, 1.393, -5.904], [-3.924, 0.047, -5.892], [-5.892, 1.389, -5.894], [0.008, 0.044, -5.893], [-1.957, 1.387, -5.903], [-7.861, 4.171, -3.931], [-9.826, 2.732, -3.931], [-3.93, 4.171, -3.931], [-5.896, 2.732, -3.931], [0.0, 4.171, -3.931], [-1.965, 2.732, -3.931], [-7.861, 0.049, -1.965], [-9.826, 1.39, -1.965], [-3.93, 0.049, -1.965], [-5.896, 1.39, -1.965], [0.0, 0.049, -1.965], [-1.965, 1.39, -1.965], [-7.861, 4.171, 0.0], [-9.826, 2.732, 0.0], [-3.93, 4.171, 0.0], [-5.896, 2.732, 0.0], [0.0, 4.171, 0.0], [-1.965, 2.732, 0.0], [-7.861, 0.049, 1.965], [-9.826, 1.39, 1.965], [-3.93, 0.049, 1.965], [-5.896, 1.39, 1.965], [0.0, 0.049, 1.965], [-1.965, 1.39, 1.965], [-7.861, 4.171, 3.931], [-9.826, 2.732, 3.931], [-3.93, 4.171, 3.931], [-5.896, 2.732, 3.931], [0.0, 4.171, 3.931], [-1.965, 2.732, 3.931], [-7.862, 0.05, 5.885], [-9.84, 1.378, 5.883], [-3.914, 0.036, 5.906], [-5.884, 1.378, 5.883], [-0.02, 0.036, 5.907], [-1.967, 1.396, 5.922], [-7.863, 4.137, 7.818], [-0.028, 4.17, 7.89], [-3.907, 4.17, 7.89], [-5.868, 2.74, 7.822], [-9.858, 2.74, 7.822], [-1.968, 2.694, 7.936], [-7.864, 5.665, 9.691], [-5.888, 1.358, 9.746], [-9.84, 1.358, 9.746], [-0.007, 5.583, 9.886], [-3.93, 5.582, 9.885], [-1.968, 1.378, 9.965], [-7.865, 4.251, 11.618], [-5.971, 2.73, 11.636], [-9.758, 2.73, 11.636], [-11.728, 4.117, 11.847], [-4.001, 4.117, 11.847], [-1.969, 2.704, 12.004], [-8.994, 1.924, 13.779], [-6.735, 1.924, 13.779], [-7.864, 4.787, 13.976], [-11.054, 4.768, 14.084], [-4.676, 4.768, 14.083], [-1.97, 1.964, 14.309], [-9.348, 0.53, 15.838], [-6.379, 0.53, 15.838], [-9.351, 3.364, 15.838], [-6.377, 3.364, 15.837], [-0.518, 0.572, 15.903], [-3.422, 0.573, 15.902], [-0.518, 3.341, 15.91], [-3.422, 3.341, 15.909], [-7.863, 1.953, 16.643], [-10.824, 1.952, 16.652], [-4.905, 1.952, 16.653], [-7.863, 4.727, 16.7], [-1.97, 4.736, 16.696], [-10.808, 4.735, 16.7], [-4.921, 4.735, 16.701], [-1.97, 1.953, 16.778], [-7.861, 3.336, 18.364], [-7.861, 0.562, 18.365], [-10.809, 0.562, 18.376], [-4.919, 0.562, 18.378], [-10.81, 3.34, 18.375], [-4.918, 3.34, 18.377], [-1.971, 0.561, 18.407], [-1.971, 3.345, 18.41], [-9.337, 1.95, 19.204], [-6.387, 1.95, 19.21], [-3.446, 1.952, 19.234], [-0.495, 1.952, 19.231], [-9.333, 4.73, 19.21], [-6.39, 4.731, 19.215], [-3.455, 4.732, 19.232], [-0.486, 4.732, 19.228], [-0.491, 0.56, 20.908], [-9.327, 0.559, 20.899], [-6.39, 0.56, 20.909], [-3.453, 0.561, 20.916], [-0.491, 3.341, 20.908], [-9.327, 3.34, 20.9], [-6.39, 3.341, 20.91], [-3.453, 3.342, 20.916], [-10.8, 1.949, 21.732], [-7.858, 1.95, 21.752], [-4.924, 1.951, 21.758], [-1.974, 1.951, 21.742], [-10.798, 4.73, 21.732], [-7.859, 4.73, 21.753], [-4.924, 4.732, 21.758], [-1.974, 4.732, 21.739], [-1.978, 0.56, 23.415], [-10.798, 0.558, 23.407], [-7.852, 0.56, 23.445], [-4.924, 0.562, 23.452], [-1.979, 3.342, 23.416], [-10.798, 3.338, 23.409], [-7.853, 3.339, 23.446], [-4.924, 3.342, 23.452], [-0.492, 1.948, 24.222], [-9.328, 1.946, 24.273], [-6.387, 1.953, 24.318], [-3.452, 1.953, 24.287], [-0.489, 4.73, 24.224], [-9.327, 4.727, 24.271], [-6.388, 4.732, 24.315], [-3.451, 4.734, 24.281]]}}], "notes_on_the_results": {"notes": ["in cell 1 the two interfaces together are rich in the semiconductor's anions, as the search could choose among a face's endings and add atoms; a real contact with fewer to draw on could have another barrier", "the search could add or remove atoms at the chemical potentials given, as if from a reservoir, and the interface energy includes what that gained; had the two crystals been their only source, with pure elements left over or the alloy's proportions shifted, the same cells would give 2.58 J/m², or less if those elements reacted in turn"]}, "run_times": ["structure search with the learned potential PET-MAD, 8 runs (108 to 231 atoms): 721 to 2,058 s each on 16 vCPUs (AMD EPYC).", "r²SCAN relaxation in our DFT code (179 atoms): 366 s on 16 vCPUs (AMD EPYC).", "r²SCAN single point in our DFT code (179 atoms): 2,045 s on 16 vCPUs (AMD EPYC)."]}